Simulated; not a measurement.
{"formula": "CuAu2GeTe4", "space_group": "I-4", "property": "optical response and colour of a metal", "method": {"name": "r²SCAN+rVV10", "program": "dft", "known_error": "In our tests on 21 metals, its reflectance near 633 nm missed the measured one by 4 percentage points in the median, but by 19 to 28 in copper, TiN and AuAl₂, and in an earlier test by 38 in VN."}, "notes": ["The spectrum is that of independent particles, without local fields or spin–orbit coupling. The free electrons' damping isn't calculated, but taken as 0.1 eV. The transitions between bands are smeared by 0.1 eV, and their lifetimes, which would smooth peaks and dips, are left out.", "A reflectance is a flat surface's at normal incidence, and the colour is that of its mirror reflection in daylight. They and ε are means over polarisations. The film is free-standing and has that mean ε, and the sunlight is AM1.5G. The sphere is far smaller than the wavelength, and a value for a range is a mean over photon energy. The dip is the lowest clear local minimum from 390 to 750 nm, and its place is only rough.", "r²SCAN+rVV10 puts the filled d bands of Au too high, so any transitions from them begin too low, in a true metal by some tenths of an eV.", "The lowest plasmon is taken as the first energy at which ε₁ rises through zero with an ε₂ under 2, or under 5 if that zero is sharp. The strongest peak of energy loss can lie far higher. Over 8 eV ε₁ often grazes zero, so the plasmon can be many eV wide, and another zero could have counted. Its energy hasn't been tested against measurement."], "values": {"unscreened_plasma_energy_of_free_electrons_eV": 3.18, "polarisation_of_plasmon_and_onset": "none, as they are those of the mean ε", "lowest_plasmon_eV": 14.09, "interband_onset_eV": null, "reflectance_percent": {"450 nm": 35, "550 nm": 28, "633 nm": 26, "650 nm": 27}, "permittivity_at_633_nm": {"ε1": 3.6, "ε2": 5.7}, "dip_in_reflectance": {"wavelength_nm": 600, "reflectance_percent": 24}, "interband_ε2": {"0.5 eV": 5.7, "0.75 eV": 12, "1 eV": 16, "1.25 eV": 11, "1.5 eV": 10, "2 eV": 5.2, "3 eV": 9.6, "5 eV": 8.2}, "colour_CIELAB": {"L*": 59, "a*": -1, "b*": -10, "C*": 10}, "sunlight_absorbed_by_an_opaque_piece_percent": 62, "daylight_through_a_10_nm_film_percent": 55, "width_of_hyperbolic_range_eV": 0.0, "absorption_of_a_small_sphere_in_water_um2_per_um3": {"400 to 700 nm": 13, "700 to 1350 nm": 11}, "mean_interband_ε2_from_800_to_2500_nm": 12}, "structure": {"cell": {"a": 6.138, "c": 12.005}, "sites": [["Cu", "2a", 0, 0, 0], ["Au", "2b", 0, 0, 0.5], ["Au", "2c", 0, 0.5, 0.25], ["Ge", "2d", 0, 0.5, 0.75], ["Te", "8g", 0.235, 0.2429, 0.8794]], "relaxed_in": "r²SCAN+rVV10", "starting_structure": "a calculated one from the Alexandria database"}, "ground_state": {"method": "r²SCAN+rVV10", "program": "dft", "energy_above_hull_meV_per_atom": 55, "magnetic_order": "none"}, "notes_on_the_results": {"notes": ["The free electrons' plasma energy is 3.18 eV (3.2 across c and 3.1 along c). The mean ε₁ first rises through zero at 0.72 eV, but with an ε₂ of 13 that is too damped to count as a plasmon. The lowest zero that is sharp, or has little loss, is the plasmon at 14.09 eV.", "Up to 8 eV, the mean ε₂ of the transitions between bands has local peaks of 16 at 1.0 eV and 12 at 3.8 eV. It is already over 1 at 0.3 eV, the lowest energy that is looked at, so no onset is given. A clear window, in which it stays under 1 just above the plasmon, is looked for only where the plasmon lies under 5 eV.", "Between 0.5 and 5 eV, a small sphere of it in water absorbs with its most prominent peak at 1.70 eV, where its cross-section for each volume is 16 μm² per μm³ and ε is 1.9 + 6.9i. By 5 eV that cross-section has risen further, to 54. The sphere's plasmon needs ε₁ near −3.5 and a small ε₂.", "From 4.87 eV to 6.43 eV, ε₁ is negative for one polarisation and positive for another, and that is the widest of several such stretches. But to count as hyperbolic it has to be larger in size than ε₂ in both, and no such range is 0.05 eV wide. Within that stretch it comes nearest at 5.16 eV, where ε is −0.75 + 7.8i across c and 1.3 + 6.5i along c."]}, "run_times": {"this_property": ["r²SCAN+rVV10 single point with independent-particle optics (8 atoms, 245 k-points, 130 bands, k·p interpolation between the k-points): 1.9 min on 4 vCPUs (AMD EPYC)."]}}